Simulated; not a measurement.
{"formula": "ThS2", "space_group": "Pnma", "property": "relaxed structure and ground state", "method": {"name": "optB86b-vdW", "program": "VASP 6.6.1", "in_general": "The crystal is relaxed with density functional theory in VASP, a plane-wave PAW code, using optB86b-vdW, a nonlocal van der Waals functional, with spin. DFT starts from a learned potential's guess (PET-MAD or PET-OMat) where that lies near the starting structure, and from the starting structure too where the guess goes far. A few collinear magnetic orders are tried wherever a moment survives, and the relaxation keeps the starting symmetry unless such an order lowers it. All this is at 0 K, for perfectly ordered crystals, without zero-point energy, spin–orbit coupling or a Hubbard U. VASP gives the energies, forces and stresses, and our own optimiser moves the atoms and the cell, with the stress corrected for the finite cutoff."}, "notes": ["Thorium has no stable isotope, so this crystal is radioactive."], "values": {"volume_Å3_per_atom": 22.2, "density_g_per_cm3": 7.38, "formation_energy_eV_per_atom": -2.135, "band_gap_eV": 0.92, "least_direct_gap_eV": 0.92, "magnetic_order": "none"}, "structure": {"cell": {"a": 7.25, "b": 4.26, "c": 8.625}, "sites": [["Th", "4c", 0.2491, 0.25, 0.1201], ["S", "4c", 0.3599, 0.25, 0.4306], ["S", "4c", 0.4704, 0.25, 0.8335]], "relaxed_in": "optB86b-vdW", "starting_structure": "a measured one from the Crystallography Open Database", "before_relaxation": {"space_group": "Pnma", "cell": {"a": 7.267, "b": 4.273, "c": 8.615}, "sites": [["Th", "4c", 0.2474, 0.25, 0.1198], ["S", "4c", 0.3597, 0.25, 0.4302], ["S", "4c", 0.4703, 0.25, 0.8338]]}}, "measured": ["Measured at an unlisted temperature: a = 7.267 Å, b = 4.273 Å and c = 8.615 Å (Zeitschrift für Naturforschung A 39, 778, 1984; COD 7222862). The relaxed volume is 0.4% smaller. In the measured cell, the relaxed fractional coordinates put every atom within 0.02 Å of its measured place."], "notes_on_the_results": {"notes": ["Relaxed ThS₂: space group Pnma, 12 atoms in the primitive cell, 22.20 Å³ per atom, 7.38 g/cm³", "Neighbours: Th has 9 S at 2.80 to 3.23 Å. S1 has 4 Th (3 at 2.80 and 1 at 2.86 Å). S2 has 5 Th (1 at 2.95, 2 at 2.97 and 2 at 3.23 Å).", "Formation energy: −2.135 eV per atom, from fcc Th (space group Fm-3m) and orthorhombic S₈ (space group Fddd).", "Magnetism: no moments survive from a start with parallel spins.", "Band gap (optB86b-vdW): 0.92 eV, direct, at Γ."]}, "run_times": {"this_calculation": ["VASP, optB86b-vdW single point, 3 runs (12 atoms): from 59 s (24 k-points, spin-polarised, light settings) to 2.4 min (96 k-points) on 16 vCPUs, summing to 4.8 min.", "The learned potential PET-OMat, finite-difference Hessian to precondition DFT's relaxation (12 atoms): 15 s on 4 vCPUs (AMD EPYC).", "VASP, optB86b-vdW relaxation (12 atoms, 40 k-points, 5 steps): 4.9 min on 16 vCPUs (AMD EPYC).", "VASP, optB86b-vdW single point with band energies (12 atoms, 72 k-points, bands at 118 k-points): 2.5 min on 16 vCPUs (Intel Xeon).", "Together these used 3.3 vCPU-hours."]}}